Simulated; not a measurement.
{"formula": "SmPdTl", "space_group": "P-62m", "property": "optical response and colour of a metal", "method": {"name": "r²SCAN", "program": "our DFT code", "known_error": "In our tests on 21 metals, its reflectance near 633 nm missed the measured one by 4 percentage points in the median, but by 19 to 28 in copper, TiN and AuAl₂, and in an earlier test by 38 in VN."}, "notes": ["The spectrum is that of independent particles, without local fields or spin–orbit coupling. The free electrons' damping isn't calculated, but taken as 0.1 eV. The transitions between bands are smeared by 0.1 eV, and their lifetimes, which would smooth peaks and dips, are left out.", "A reflectance is a flat surface's at normal incidence, and the colour is that of its mirror reflection in daylight. They and ε are means over polarisations. The film is free-standing and has that mean ε, and the sunlight is AM1.5G. The sphere is far smaller than the wavelength, and a value for a range is a mean over photon energy. The dip is the lowest clear local minimum from 390 to 750 nm, and its place is only rough.", "The 4f electrons of Sm are held in the core, so every transition from or to them is missing.", "The lowest plasmon is taken as the first energy at which ε₁ rises through zero with an ε₂ under 2, or under 5 if that zero is sharp. The strongest peak of energy loss can lie far higher. Over 8 eV ε₁ often grazes zero, so the plasmon can be many eV wide, and another zero could have counted. Its energy hasn't been tested against measurement.", "The remaining notes are on the crystal's structure and ground state.", "Sm is calculated as trivalent, with its 4f electrons held in the core, so their moment and levels are left out. Its PAW file is pslibrary's, regenerated with an added f projector that was set by agreement with VASP.", "The ground state's values with spin–orbit coupling are our DFT code's without it, plus the changes that VASP finds in r²SCAN, since our DFT code can't add it with our PAW files that hold 4f electrons in the core."], "caution": "The crystal's structure or ground state is in some doubt; see the notes after the results.", "structure": {"cell": {"a": 7.872, "c": 3.838}, "sites": [["Sm", "3f", 0.4032, 0, 0], ["Pd", "1a", 0, 0, 0], ["Pd", "2d", "1/3", "2/3", 0.5], ["Tl", "3g", 0.7338, 0, 0.5]], "relaxed_in": "r²SCAN", "starting_structure": "a measured one from the Crystallography Open Database"}, "values": {"unscreened_plasma_energy_of_free_electrons_eV": 3.42, "least_unscreened_plasma_energy_over_polarisations_eV": 2.76, "polarisation_of_plasmon_and_onset": "along c", "lowest_plasmon_eV": 11.31, "interband_onset_eV": null, "reflectance_percent": {"450 nm": 47, "550 nm": 52, "633 nm": 54, "650 nm": 53}, "permittivity_at_633_nm": {"ε1": 2.6, "ε2": 22}, "dip_in_reflectance": {"wavelength_nm": 460, "reflectance_percent": 46}, "interband_ε2": {"0.5 eV": 50, "0.75 eV": 32, "1 eV": 29, "1.25 eV": 24, "1.5 eV": 23, "2 eV": 22, "3 eV": 17, "5 eV": 6.4}, "colour_CIELAB": {"L*": 77, "a*": 3, "b*": 3, "C*": 5}, "sunlight_absorbed_by_an_opaque_piece_percent": 45, "daylight_through_a_10_nm_film_percent": 26, "width_of_hyperbolic_range_eV": 0.0, "absorption_of_a_small_sphere_in_water_um2_per_um3": {"400 to 700 nm": 14, "700 to 1350 nm": 5.9}, "mean_interband_ε2_from_800_to_2500_nm": 29}, "ground_state": {"method": "r²SCAN", "program": "our DFT code", "energy_above_hull_meV_per_atom": 0, "magnetic_order_without_4f_moments": "none"}, "notes_on_the_results": {"notes": ["The free electrons' plasma energy is 3.42 eV (2.8 across c and 4.4 along c). The plasmon is given for light polarised along c, where the crystal conducts best. That polarisation's ε₁ first rises through zero at 1.09 eV, but with an ε₂ of 22 that is too damped to count as a plasmon. The lowest zero that is sharp, or has little loss, is the plasmon at 11.31 eV.", "Up to 8 eV, the mean ε₂ of the transitions between bands has a local peak of 20 at 2.9 eV. For light polarised along c, the ε₂ of the transitions between bands is already over 1 at 0.3 eV, the lowest energy that is looked at, so no onset is given. A clear window, in which it stays under 1 just above the plasmon, is looked for only where the plasmon lies under 5 eV.", "At 633 nm, by axis, ε is 4.8 + 24i across c and −1.8 + 18i along c.", "The absorption of a small sphere of it in water has no strong, clear peak between 0.5 and 5 eV, but rises to 84 μm² per μm³ by 5 eV. The sphere's plasmon needs ε₁ near −3.5 and a small ε₂.", "From 1.45 eV to 1.83 eV, ε₁ is negative for one polarisation and positive for another, and that is the widest of several such stretches. But to count as hyperbolic it has to be larger in size than ε₂ in both, and no such range is 0.05 eV wide. Within that stretch it comes nearest at 1.68 eV, where ε is 5.0 + 18i across c and −5.1 + 20i along c.", "The remaining notes are on the crystal's structure and ground state.", "Learned potentials relaxed some other structures of this formula and put them higher, and DFT didn't calculate them, so one may still be lower."]}, "run_times": {"this_property": ["Our DFT code, r²SCAN single point with independent-particle optics (9 atoms, 396 k-points, 89 empty bands): 39 min on 4 vCPUs (AMD EPYC)."]}}